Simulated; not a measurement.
{"formula": "AgIn2AsTe2", "space_group": "I-4m2", "property": "spin–orbit splittings at the band edges", "method": {"name": "r²SCAN with spin–orbit coupling", "program": "dft", "known_error": "In our tests on 11 semiconductors with no atom heavier than tellurium, r²SCAN's split-off energies were typically 5% under the measured ones (in Carrier and Wei, arXiv:cond-mat/0403409), while its gaps are usually too narrow, and its spin splittings have had only one test against measurement (Sakano et al., arXiv:1205.3005)."}, "notes": ["The bands, and so the gap, were made self-consistent with spin–orbit coupling, with no atom moved.", "The remaining notes are on the crystal's structure and ground state.", "r²SCAN+rVV10 puts Cu's and Ag's filled d levels too high, so such a compound's gap is typically 0.6 to 1.1 eV too narrow, and can close.", "With spin–orbit coupling a gap in r²SCAN+rVV10 is usually too narrow, so it needn't be nearer the real one than the gap without."], "structure": {"cell": {"a": 4.424, "c": 19.357}, "sites": [["Ag", "2a", 0, 0, 0], ["In", "4e", 0, 0, 0.326], ["As", "2c", 0, 0.5, 0.25], ["Te", "4f", 0, 0.5, 0.585]], "relaxed_in": "r²SCAN+rVV10", "starting_structure": "a calculated one, made by putting other elements into a structure from the Materials Project or the Crystallography Open Database and relaxing it with the learned potential PET-OMat"}, "values": {"r²SCAN_gap_without_the_coupling_eV": 0.14, "r²SCAN_gap_with_the_coupling_eV": 0.0}, "ground_state": {"method": "r²SCAN+rVV10", "program": "dft", "energy_above_hull_meV_per_atom": 12, "magnetic_order": "none"}, "notes_on_the_results": {"notes": ["With the coupling any gap is under 0.05 eV in this functional, so there are no band edges to tell of.", "HSE06 with the coupling keeps a gap, of 0.32 eV."]}, "run_times": {"this_property": ["r²SCAN single point, 2 runs (6 atoms): 11 s (75 k-points) and 16 s (243 k-points) on 4 vCPUs (Intel Xeon).", "r²SCAN single point with band energies, 4 runs (6 atoms, 147 k-points): from 6 s (bands at 14 k-points) to 27 s (bands at 65 k-points) on 4 vCPUs, summing to 63 s.", "r²SCAN+SOC single point with band energies (6 atoms, 72 k-points, with a search for the band edges): 78 s on 16 vCPUs (AMD EPYC).", "Together these used 27 vCPU-minutes."]}}